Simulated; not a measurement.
{"formula": "Sr3GaRhO6", "space_group": "R-3c", "property": "surface energy and band edges", "of": {"face": "(1 1 -2 0)", "termination": "2 Sr, with 2 O at 0.26 Å beneath it as cut"}, "method": {"name": "r²SCAN on a slab, with HSE06 for the band edges that are marked so", "program": "dft", "known_error": "In our tests on ten faces, ionisation energies were on average 0.4 eV off in HSE06 and 0.8 in r²SCAN, and up to 1.1 and 1.7 too low (MgO), and seven faces' affinities 0.3 and 0.4 eV off on average, and up to 0.9 and 1.2; the surface energy is untested."}, "notes": ["The band edges are the crystal's own, and leave out the face's states in the gap.", "The cut breaks 26.2 Sr–O (2.47 to 2.74 Å) bonds per nm², for the two new faces together.", "The slab is bare and stoichiometric. A learned potential (PET-OMat) chose its cut and starting positions, from which r²SCAN relaxed it, with its middle held. A reconstruction may have been missed.", "The remaining notes are on the crystal's structure and ground state.", "In our tests on compounds of Rh, Ir, Pd, Pt or Au with oxygen or a halogen, the gap in r²SCAN was typically 30 to 50% narrower than HSE06's, which may itself be too wide."], "caution": "Some of these results are doubtful; see the notes after them.", "values": {"surface_energy_J_per_m2": 1.08, "ionisation_energy_eV": 2.57, "electron_affinity_eV": -0.16, "ionisation_energy_hse06_eV": 3.46, "electron_affinity_hse06_eV": -0.46, "gap_at_face_eV": 1.69, "filled_surface_states_above_valence_top_eV": 0.15, "empty_surface_states_below_conduction_bottom_eV": 0.9, "tensile_surface_stress_averaged_over_directions_N_per_m": 1.6, "outer_atoms_move_out_from_slab_middle_A": {"Sr": -0.21}}, "structure": {"cell": {"a": 9.548, "c": 11.073}, "sites": [["Sr", "18e", 0.3707, 0, 0.25], ["Ga", "6a", 0, 0, 0.25], ["Rh", "6b", 0, 0, 0], ["O", "36f", 0.0196, 0.1681, 0.3765]], "relaxed_in": "r²SCAN", "starting_structure": "a guess, made by putting other elements into another crystal's structure, and relaxing or resizing it with learned potentials", "slab": {"atoms": 110, "thickness_A": 23.9, "surface_cell": {"a": 6.63, "b": 9.21, "gamma": 92.9}}}, "ground_state": {"method": "r²SCAN", "program": "dft", "energy_above_hull_meV_per_atom": 0, "magnetic_order": "none"}, "notes_on_the_results": {"notes": ["The lowest of the face's empty states lies only 0.74 eV under the vacuum level, and so may reach well outside the face."]}, "run_times": {"this_property": ["The learned potential PET-OMat, first guess at the structure, which DFT may not use (22 atoms): 11 s on 4 vCPUs (Intel Xeon).", "The learned potential PET-OMat, screening and relaxations of candidate slabs, 4 runs: from 89 s (at most 128 atoms, 1 face) to 6.1 min (at most 128 atoms, 12 faces) on 16 vCPUs (AMD EPYC), summing to 14 min.", "r²SCAN relaxation in a fixed cell, 8 runs (cell with vacuum): from 31 s (66 atoms, 6 k-points, 6 steps) to 8.2 min (132 atoms, 16 k-points, 7 steps) on 16 vCPUs (Intel Xeon), summing to 25 min.", "r²SCAN single point, 16 runs: from 9 s (66 atoms, 4 k-points, cell with vacuum) to 11 min (66 atoms, 81 k-points, cell with vacuum) on 16 vCPUs, summing to 46 min.", "r²SCAN single point, 3 runs (22 atoms): from 17 s (4×4×4 k-mesh) to 30 s (72 k-points) on 4 vCPUs (Intel Xeon), summing to 75 s.", "r²SCAN single point with band energies, 3 runs (cell with vacuum): from 90 s (110 atoms, 12 k-points, bands at 17 k-points) to 9.9 min (110 atoms, 54 k-points, bands at 17 k-points) on 16 vCPUs, summing to 17 min.", "r²SCAN single point with band energies (22 atoms, 32 k-points, bands at 1 k-point): 14 s on 4 vCPUs (Intel Xeon).", "HSE06 single point with band energies (22 atoms, 32 k-points, bands at 1 k-point): 32 s on 16 vCPUs (AMD EPYC).", "HSE06 single point, 3 runs (cell with vacuum): from 2.4 min (66 atoms, 4 k-points) to 20 min (88 atoms, 9 k-points) on 16 vCPUs, summing to 29 min.", "Together these used 35 vCPU-hours.", "These runs were for 5 cuts of its faces together."]}}